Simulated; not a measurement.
{"formula": "Y6ZnSe5", "space_group": "C2/m", "property": "optical response and colour of a metal", "method": {"name": "r²SCAN", "program": "dft", "known_error": "In our tests on 21 metals, its reflectance near 633 nm missed the measured one by 4 percentage points in the median, but by 19 to 28 in copper, TiN and AuAl₂, and in an earlier test by 38 in VN."}, "notes": ["The spectrum is that of independent particles, without local fields or spin–orbit coupling. The free electrons' damping isn't calculated, but taken as 0.1 eV. The transitions between bands are smeared by 0.1 eV, and their lifetimes, which would smooth peaks and dips, are left out.", "A reflectance is a flat surface's at normal incidence, and the colour is that of its mirror reflection in daylight. They and ε are means over polarisations. The film is free-standing and has that mean ε, and the sunlight is AM1.5G. The sphere is far smaller than the wavelength, and a value for a range is a mean over photon energy.", "The lowest plasmon is taken as the first energy at which ε₁ rises through zero with an ε₂ under 2, or under 5 if that zero is sharp. The strongest peak of energy loss can lie far higher. Over 8 eV ε₁ often grazes zero, so the plasmon can be many eV wide, and another zero could have counted. Its energy hasn't been tested against measurement."], "structure": {"cell": {"a": 7.099, "b": 12.286, "c": 7.097, "beta": 109.46}, "sites": [["Y", "4i", 0.2405, 0, 0.7571], ["Y", "8j", 0.2411, 0.1609, 0.2414], ["Zn", "2a", 0, 0, 0], ["Se", "2d", 0, 0.5, 0.5], ["Se", "4g", 0, 0.3343, 0], ["Se", "4h", 0, 0.1717, 0.5]], "relaxed_in": "r²SCAN", "starting_structure": "a calculated one from the Alexandria database"}, "values": {"unscreened_plasma_energy_of_free_electrons_eV": 3.39, "least_unscreened_plasma_energy_over_polarisations_eV": 3.29, "polarisation_of_plasmon_and_onset": "none, as they are those of the mean ε", "lowest_plasmon_eV": 16.4, "interband_onset_eV": null, "reflectance_percent": {"450 nm": 28, "550 nm": 35, "633 nm": 39, "650 nm": 40}, "permittivity_at_633_nm": {"ε1": -0.27, "ε2": 8.0}, "interband_ε2": {"0.5 eV": 22, "0.75 eV": 16, "1 eV": 19, "1.25 eV": 16, "1.5 eV": 11, "2 eV": 7.8, "3 eV": 4.3, "5 eV": 5.6}, "plasmonic_quality_−ε1/ε2_at_633_nm": 0.03, "colour_CIELAB": {"L*": 66, "a*": 1, "b*": 11, "C*": 11}, "sunlight_absorbed_by_an_opaque_piece_percent": 55, "daylight_through_a_10_nm_film_percent": 52, "width_of_hyperbolic_range_eV": 0.0, "absorption_of_a_small_sphere_in_water_um2_per_um3": {"400 to 700 nm": 28, "700 to 1350 nm": 11}, "mean_interband_ε2_from_800_to_2500_nm": 17}, "ground_state": {"method": "r²SCAN", "program": "dft", "energy_above_hull_meV_per_atom": 0, "magnetic_order": "none"}, "notes_on_the_results": {"notes": ["The free electrons' plasma energy is 3.39 eV (3.4 at 8° from a, 3.4 along b and 3.3 nearly perpendicular to the ab plane). The mean ε₁ first rises through zero at 2.13 eV, but with an ε₂ of 7.5 that is too damped to count as a plasmon. The lowest zero that is sharp, or has little loss, is the plasmon at 16.40 eV.", "Up to 8 eV, the mean ε₂ of the transitions between bands has a local peak of 7.5 at 5.8 eV. It is already over 1 at 0.3 eV, the lowest energy that is looked at, so no onset is given. A clear window, in which it stays under 1 just above the plasmon, is looked for only where the plasmon lies under 5 eV.", "At 633 nm, by axis, ε is −0.76 + 7.6i nearly perpendicular to the bc plane, −0.28 + 7.7i along b and 0.22 + 8.6i at 4° from c.", "Between 0.5 and 5 eV, a small sphere of it in water absorbs with its most prominent peak at 2.86 eV, where its cross-section for each volume is 32 μm² per μm³ and ε is 0.89 + 4.6i for the polarisation that absorbs most. The sphere's plasmon needs ε₁ near −3.5 and a small ε₂.", "From 1.91 eV to 2.42 eV, ε₁ is negative for one polarisation and positive for another, and that is the widest of several such stretches. But to count as hyperbolic it has to be larger in size than ε₂ in both, and no such range is 0.05 eV wide. Within that stretch it comes nearest at 2.06 eV, where ε is −0.40 + 7.7i along a and 0.43 + 8.2i perpendicular to the ab plane."]}, "run_times": {"this_property": ["r²SCAN single point with independent-particle optics (12 atoms, 6×6×6 k-mesh, 193 bands, k·p interpolation between the k-points): 60 s on 16 vCPUs (AMD EPYC)."]}}